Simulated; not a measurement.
{"material": "amorphous SiO₂/largely crystalline HfO₂ with an oxide layer of 75% Mo and 25% Dy", "family": "dipole layers between amorphous silica and largely crystalline hafnia", "design": {"dopant": "Mo", "codopant": "Dy", "share": 25}, "added_cations_1e14_per_cm2": {"Dy": 1.81, "Mo": 5.44}, "method": "Learned potentials made this structure. NEP89 quenched the two films, and PET-MAD relaxed them, and then, with every mass set to 25 u, melted the middle of the stack at 5000 K, held it at 3200 K for 4.5 ps, cooled it to 1400 K in 9 ps and then to 100 K, and relaxed it. r²SCAN in our DFT code at 500 eV (PAW, Γ point, dipole correction) then relaxed it for up to 12 steps, towards 0.12 eV/Å. Atoms tagged 0 stayed where the potentials put them, and those tagged 2 moved as one body. The undoped stacks' and crystalline oxides' values were calculated beforehand in our DFT code, with the same PAW files. A threshold shift is the vacuum step of a blank, which is the same stack with a layer of HfO₂, less this stack's. The learned potential is poor for open 4f shells, so it melted Y in place of Dy, and only the DFT relaxation tells the two apart. There Dy is trivalent, with its 4f electrons held in the core, so their levels are left out of the gap.", "check_against_measurements": "This method missed its check: for six elements, differences between mean shifts were 0.32 V off, where 0.25 was allowed and predicting no change gives 0.44. That supports a large change's direction, and not its size. The other quantities are unchecked. Measured with Dy alone, in other stacks: about −0.25 V from a 1 nm cap, of which an unknown share reached the interface (Van Elshocht et al., Journal of Vacuum Science and Technology B 27, 209, 2009). No measured shift was compared for Mo.", "limits": "There is no silicon channel, gate metal or fixed charge, and the layer was put at the interface by hand. The potentials have no explicit long-range electrostatics. PET-MAD's energies favour large dipoles more than r²SCAN's do, so it probably exaggerates differences between layers. The slab's free faces can set its gap. The melt's height is fixed by an assumed volume for each oxide, which the added thickness mostly repeats.", "note": "This is one small glass. Its step scatters from glass to glass by 0.6 to 1.2 V, depending on the layer, so only the mean of many is a prediction. A state's shares are as our DFT code divides it among the atoms, and another division would give other shares.", "caution": "Some of these results are doubtful; see the notes after them.", "zero_of_the_shifts": "The blank only adds HfO₂ to HfO₂, which should shift nothing, yet its vacuum step lies 0.26 ± 0.05 V from that of the stack with no layer, for an unknown cause. So the zero of these shifts is unsure by about that much, and those from the blank were mostly more negative than the measured ones. This layer's mean shift is negative from the blank and positive from the stack with no layer, so the calculation doesn't show which way it moves a threshold.", "threshold_shift_of_all_cells_V": {"mean": -0.153, "standard_error": 0.077, "cells": 123, "mean_from_the_stack_with_no_layer": 0.105}, "left_out_of_the_mean_because": "the gap was under 0.2 eV", "r2SCAN": {"vacuum_step_hafnia_less_silica_eV": 2.186, "slab_gap_eV": 0.09, "highest_filled_state_shares": {"O": 0.94, "Si": 0.0, "Hf": 0.04, "Dy": 0.0, "Mo": 0.02}, "lowest_empty_state_shares": {"O": 0.39, "Si": 0.02, "Hf": 0.0, "Dy": 0.0, "Mo": 0.59}, "threshold_shift_V": -3.581, "largest_force_left_eV_per_angstrom": 0.175, "dopants": {"Dy": {"effective_coordination_number": 5.68, "oxygen_bond_angstrom": 2.245, "share_of_its_oxygens_on_Si": 0.08, "share_of_its_oxygens_on_Hf": 0.67}, "Mo": {"effective_coordination_number": 3.93, "oxygen_bond_angstrom": 1.787, "share_of_its_oxygens_on_Si": 0.22, "share_of_its_oxygens_on_Hf": 0.26}}, "Si_O_Si_bridges": 44, "oxygens_on_one_Si": 7, "O_O_bonds": 0}, "structure_from_the_learned_potentials": {"cell_angstrom": [10.5, 10.5, 30.0], "elements": "O O Si O Si O O O O O Si Si O O O O O O O Si O O Si O O O O O Si O O O O Si O Si O Si O O Si O O O Si O O O Si O Si Si Si Si Si O O O O O O O O O Si Si Si Si O Si O Si O O O Hf O O O O O O O Hf Hf O O O O O Hf Hf O O O O O O Hf Hf O O Hf O Hf O O Hf Hf O Hf Hf O O Hf O Hf O O Hf O O O O O O Hf O Hf O O Hf O O O Hf O Hf Hf O O Hf Hf O Dy O O Mo Mo O O O O O Mo O O O O O O O Mo O O O Mo O Dy Mo O O O", "tags": "11101100100001111100010011001010101110101001101101000000001100000111111121221212111222211121221111211111122112211222122221212222112211121122211211111111111111111111111111111", "positions_angstrom": [[2.013, 3.875, 11.816], [10.168, 4.466, 9.222], [1.09, 1.001, 8.874], [2.556, 7.418, 8.508], [2.502, 5.267, 12.477], [4.482, 2.421, 13.146], [2.048, 0.667, 7.681], [3.734, 3.728, 5.747], [1.246, 9.957, 9.672], [0.396, 8.59, 7.463], [4.088, 7.032, 8.158], [5.14, 9.681, 6.628], [4.251, 5.845, 7.07], [1.887, 7.582, 19.38], [3.651, 9.576, 10.122], [9.285, 3.912, 11.647], [0.506, 7.515, 10.058], [8.829, 6.256, 10.812], [7.866, 5.01, 7.358], [4.957, 4.532, 6.432], [5.914, 10.472, 7.83], [8.283, 10.377, 9.032], [1.022, 4.642, 8.321], [4.654, 8.32, 7.368], [5.303, 0.499, 11.511], [6.335, 9.036, 10.02], [7.579, 8.41, 7.659], [7.849, 2.363, 8.098], [8.794, 2.431, 12.106], [9.134, 9.117, 5.586], [9.721, 1.784, 13.204], [1.551, 3.405, 7.409], [7.488, 4.285, 9.704], [1.189, 8.236, 8.811], [4.832, 8.245, 11.884], [0.622, 7.624, 11.713], [3.592, 1.098, 17.351], [7.139, 3.821, 8.178], [3.816, 5.809, 11.724], [9.204, 5.132, 5.215], [2.491, 3.357, 10.369], [6.347, 9.361, 5.553], [3.873, 10.435, 5.955], [2.288, 4.656, 9.373], [5.088, 9.516, 10.917], [7.524, 7.031, 5.472], [3.96, 2.678, 10.544], [10.148, 1.344, 8.356], [2.306, 0.413, 6.097], [1.536, 2.123, 9.905], [7.704, 5.474, 5.81], [7.001, 9.549, 8.653], [0.225, 5.644, 5.603], [2.143, 3.384, 5.867], [7.676, 8.526, 6.033], [5.615, 3.677, 7.648], [6.231, 4.824, 5.403], [2.024, 1.841, 5.364], [4.864, 6.74, 9.566], [8.765, 1.699, 10.642], [0.423, 7.21, 5.147], [0.58, 5.734, 7.197], [1.295, 9.807, 5.432], [1.266, 4.502, 5.038], [0.193, 8.676, 5.872], [4.997, 6.757, 11.209], [8.953, 4.722, 10.3], [8.703, 1.409, 9.079], [9.721, 7.954, 12.418], [4.145, 1.626, 11.804], [2.726, 0.755, 11.862], [2.349, 9.944, 11.028], [9.173, 6.737, 23.127], [5.12, 7.812, 18.719], [7.423, 9.49, 24.901], [5.676, 8.201, 24.521], [0.929, 0.673, 16.474], [2.177, 4.217, 22.937], [3.78, 8.0, 21.079], [3.927, 1.807, 24.96], [10.115, 3.291, 16.786], [6.778, 8.22, 16.685], [2.292, 2.633, 19.395], [9.179, 2.959, 24.525], [0.424, 0.373, 23.426], [5.681, 4.209, 22.94], [0.429, 1.807, 24.954], [7.857, 8.284, 20.643], [9.47, 7.712, 16.115], [7.293, 2.851, 21.439], [9.174, 8.202, 24.519], [9.168, 6.815, 20.843], [3.92, 9.492, 24.895], [7.424, 7.05, 24.948], [3.759, 0.189, 21.218], [5.452, 5.408, 19.003], [3.963, 5.185, 21.235], [0.338, 5.448, 21.338], [7.425, 5.618, 23.421], [6.981, 1.619, 19.841], [7.524, 5.551, 21.301], [5.15, 2.685, 19.952], [3.637, 6.604, 19.696], [0.453, 5.63, 17.34], [2.025, 9.203, 20.782], [3.922, 7.052, 24.947], [3.925, 4.247, 24.893], [1.807, 4.04, 20.884], [9.321, 9.875, 20.568], [0.42, 9.493, 24.892], [3.923, 5.62, 23.421], [8.992, 4.652, 17.894], [7.732, 3.608, 19.082], [7.429, 1.805, 24.962], [3.925, 0.373, 23.433], [0.426, 4.248, 24.888], [3.748, 1.18, 19.387], [5.679, 9.46, 22.942], [2.176, 6.74, 23.123], [5.679, 2.956, 24.528], [2.178, 1.488, 23.139], [6.198, 0.381, 14.352], [5.674, 6.734, 23.131], [9.844, 9.188, 18.75], [2.172, 9.463, 22.937], [9.177, 4.212, 22.938], [2.178, 2.959, 24.523], [5.678, 1.484, 23.146], [1.358, 3.9, 17.891], [0.564, 0.098, 21.313], [9.176, 1.488, 23.141], [7.426, 0.371, 23.434], [0.549, 2.712, 21.585], [5.674, 0.262, 19.158], [2.479, 10.097, 18.998], [2.174, 8.204, 24.516], [10.385, 3.913, 19.342], [5.945, 4.311, 20.792], [0.424, 5.622, 23.415], [7.429, 4.246, 24.896], [9.169, 9.463, 22.94], [9.306, 3.152, 20.921], [0.37, 7.619, 18.035], [0.425, 7.052, 24.943], [5.735, 9.14, 20.676], [2.117, 2.216, 14.532], [8.515, 5.593, 13.563], [5.908, 6.527, 17.558], [3.344, 3.325, 14.906], [2.976, 4.902, 13.979], [8.601, 10.27, 15.63], [3.208, 10.005, 15.301], [1.69, 8.834, 11.956], [7.59, 8.101, 13.831], [2.422, 10.256, 16.782], [9.034, 1.389, 19.864], [4.707, 6.193, 16.434], [7.227, 2.502, 12.657], [5.097, 2.924, 15.409], [7.343, 0.188, 21.27], [2.388, 5.104, 19.142], [6.435, 6.314, 11.826], [8.128, 6.816, 12.523], [2.874, 3.88, 16.488], [0.094, 8.176, 21.065], [9.189, 6.412, 18.914], [8.108, 8.608, 15.572], [1.728, 8.526, 16.909], [9.901, 1.68, 15.347], [6.371, 2.05, 14.275], [1.284, 6.311, 12.369], [7.37, 5.605, 16.988], [7.705, 2.414, 15.332]]}, "structure_after_r2SCAN": {"cell_angstrom": [10.5, 10.5, 30.0], "elements": "O O Si O Si O O O O O Si Si O O O O O O O Si O O Si O O O O O Si O O O O Si O Si O Si O O Si O O O Si O O O Si O Si Si Si Si Si O O O O O O O O O Si Si Si Si O Si O Si O O O Hf O O O O O O O Hf Hf O O O O O Hf Hf O O O O O O Hf Hf O O Hf O Hf O O Hf Hf O Hf Hf O O Hf O Hf O O Hf O O O O O O Hf O Hf O O Hf O O O Hf O Hf Hf O O Hf Hf O Dy O O Mo Mo O O O O O Mo O O O O O O O Mo O O O Mo O Dy Mo O O O", "tags": "11101100100001111100010011001010101110101001101101000000001100000111111121221212111222211121221111211111122112211222122221212222112211121122211211111111111111111111111111111", "positions_angstrom": [[2.022, 3.862, 11.777], [10.164, 4.456, 9.202], [1.075, 0.993, 8.871], [2.556, 7.418, 8.508], [2.481, 5.245, 12.494], [4.543, 2.483, 12.963], [2.048, 0.667, 7.681], [3.734, 3.728, 5.747], [1.247, 9.954, 9.655], [0.396, 8.59, 7.463], [4.088, 7.032, 8.158], [5.14, 9.681, 6.628], [4.251, 5.845, 7.07], [1.898, 7.429, 19.182], [3.624, 9.488, 10.11], [9.307, 3.898, 11.632], [0.499, 7.526, 10.048], [8.826, 6.257, 10.779], [7.866, 5.01, 7.358], [4.957, 4.532, 6.432], [5.914, 10.472, 7.83], [8.259, 10.39, 9.053], [1.022, 4.642, 8.321], [4.654, 8.32, 7.368], [5.306, 0.491, 11.352], [6.317, 8.978, 9.975], [7.579, 8.41, 7.659], [7.849, 2.363, 8.098], [8.799, 2.425, 12.112], [9.134, 9.117, 5.586], [9.678, 1.758, 13.227], [1.551, 3.405, 7.409], [7.49, 4.276, 9.696], [1.189, 8.236, 8.811], [4.852, 8.221, 11.87], [0.594, 7.614, 11.717], [3.524, 0.749, 17.273], [7.139, 3.821, 8.178], [3.796, 5.798, 11.735], [9.204, 5.132, 5.215], [2.477, 3.361, 10.332], [6.347, 9.361, 5.553], [3.873, 10.435, 5.955], [2.292, 4.676, 9.348], [5.079, 9.47, 10.88], [7.524, 7.031, 5.472], [3.937, 2.66, 10.401], [10.138, 1.285, 8.301], [2.306, 0.413, 6.097], [1.482, 2.151, 9.868], [7.704, 5.474, 5.81], [7.001, 9.549, 8.653], [0.225, 5.644, 5.603], [2.143, 3.384, 5.867], [7.676, 8.526, 6.033], [5.615, 3.677, 7.648], [6.231, 4.824, 5.403], [2.024, 1.841, 5.364], [4.85, 6.711, 9.559], [8.852, 1.699, 10.626], [0.423, 7.21, 5.147], [0.58, 5.734, 7.197], [1.295, 9.807, 5.432], [1.266, 4.502, 5.038], [0.193, 8.676, 5.872], [4.995, 6.717, 11.219], [8.954, 4.728, 10.308], [8.718, 1.413, 9.079], [9.689, 7.943, 12.404], [4.174, 1.637, 11.68], [2.756, 0.759, 11.776], [2.346, 9.917, 11.024], [8.977, 6.376, 23.083], [4.983, 7.514, 18.699], [7.227, 9.128, 24.856], [5.48, 7.84, 24.476], [0.933, 0.769, 16.357], [1.982, 3.856, 22.893], [3.612, 7.67, 21.061], [3.731, 1.446, 24.915], [9.871, 3.157, 16.693], [6.492, 7.998, 16.598], [2.119, 2.402, 19.295], [8.984, 2.597, 24.481], [0.229, 0.012, 23.382], [5.485, 3.848, 22.896], [0.233, 1.446, 24.91], [7.649, 7.975, 20.682], [9.187, 7.456, 16.105], [7.09, 2.538, 21.364], [8.978, 7.84, 24.475], [8.905, 6.485, 20.836], [3.725, 9.13, 24.85], [7.229, 6.688, 24.903], [3.548, -0.146, 21.12], [5.212, 5.063, 18.895], [3.768, 4.841, 21.187], [0.114, 5.119, 21.291], [7.229, 5.257, 23.376], [6.79, 1.324, 19.768], [7.328, 5.191, 21.236], [4.938, 2.376, 19.904], [3.468, 6.31, 19.664], [0.219, 5.482, 17.405], [1.914, 8.956, 20.699], [3.726, 6.69, 24.902], [3.729, 3.885, 24.848], [1.632, 3.73, 20.852], [9.068, 9.595, 20.438], [0.225, 9.131, 24.847], [3.728, 5.259, 23.376], [8.704, 4.406, 17.865], [7.454, 3.305, 18.962], [7.233, 1.444, 24.917], [3.73, 0.012, 23.388], [0.231, 3.887, 24.844], [3.567, 0.918, 19.29], [5.483, 9.098, 22.898], [1.98, 6.378, 23.078], [5.484, 2.594, 24.483], [1.982, 1.126, 23.094], [6.114, 0.341, 14.159], [5.479, 6.372, 23.086], [9.303, 9.014, 18.544], [1.977, 9.102, 22.892], [8.982, 3.851, 22.893], [1.982, 2.598, 24.479], [5.482, 1.123, 23.101], [1.086, 3.727, 17.878], [0.336, -0.319, 21.258], [8.98, 1.126, 23.097], [7.231, 0.009, 23.389], [0.367, 2.374, 21.492], [5.473, -0.045, 19.118], [2.18, 9.942, 18.918], [1.978, 7.842, 24.472], [10.112, 3.631, 19.279], [5.722, 3.976, 20.762], [0.228, 5.261, 23.371], [7.234, 3.884, 24.851], [8.973, 9.101, 22.896], [9.12, 2.866, 20.903], [0.068, 7.437, 18.254], [0.23, 6.691, 24.898], [5.549, 8.847, 20.65], [2.238, 2.067, 14.316], [8.545, 5.542, 13.522], [5.652, 6.224, 17.508], [3.264, 3.256, 14.899], [2.878, 4.87, 13.999], [8.406, 10.117, 15.718], [2.951, 9.57, 15.311], [1.643, 8.845, 11.952], [7.49, 8.016, 13.787], [2.182, 10.04, 16.749], [8.834, 1.115, 19.813], [4.437, 5.948, 16.37], [7.214, 2.499, 12.559], [5.006, 2.834, 15.338], [7.147, -0.114, 21.206], [2.117, 4.884, 19.164], [6.431, 6.254, 11.793], [8.112, 6.793, 12.533], [2.62, 3.622, 16.461], [-0.101, 7.821, 20.508], [8.842, 6.14, 18.901], [7.894, 8.447, 15.634], [1.129, 8.532, 16.928], [9.694, 1.477, 15.397], [6.278, 2.012, 14.149], [1.266, 6.29, 12.319], [7.125, 5.367, 16.883], [7.567, 2.345, 15.252]]}, "notes_on_the_results": {"known_limit": "Where our DFT code holds a lanthanide's 4f shell in the core, it uses pslibrary's PAW files with an added f projector. That projector was set by agreement with VASP, so a repeat in VASP isn't wholly independent. "}, "run_times": ["melt and quench of 2 cells with the learned potential PET-MAD, 64 runs (173 atoms): 3,286 to 8,444 s each on 4 vCPUs (AMD EPYC, Intel Xeon).", "r²SCAN relaxation in our DFT code, 126 runs (173 atoms): 131 to 970 s each on 16 vCPUs (AMD EPYC, Intel Xeon).", "HSE06 single point in our DFT code, 4 runs (173 atoms): 811 to 1,374 s each on 16 vCPUs (AMD EPYC, Intel Xeon)."]}